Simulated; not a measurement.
{"formula": "K3Sm2HoTe6", "space_group": "C2/m", "property": "effective masses", "method": {"name": "r²SCAN+rVV10 without spin–orbit coupling or phonons, as the bare bands' conductivity masses, averaged over each edge's carriers at 300 K", "program": "Our DFT code and BoltzTraP2 26.3.1", "known_error": "We have no test with 4f electrons in the core, and in our tests against HSE06 with spin–orbit coupling, r²SCAN's mean masses were 8% off for the electrons of 12 semiconductors and 13% off for the holes of nine, which were mostly too light."}, "notes": ["A carrier's mass is the harmonic mean over directions.", "The distance to the next band is the least at one k-point, among the states within 0.1 eV of the edge.", "Spin–orbit coupling on its heavy atoms can change the masses markedly.", "Real 4f levels, which are left out, can lie within the gap, and then take the place of a band edge.", "Coordinates of k are in the reciprocal axes of the conventional cell.", "The remaining notes are on the crystal's structure and ground state.", "Sm and Ho are calculated as trivalent, with their 4f electrons held in the core, so those moments and levels are left out. Their PAW files are pslibrary's, regenerated with an added f projector that was set by agreement with VASP.", "Sm's empty 4f level may really lie below the conduction band, and narrow the gap.", "The gap in r²SCAN+rVV10 is typically 20 to 30% too narrow, by our tests.", "With spin–orbit coupling a gap in r²SCAN+rVV10 is usually too narrow, so it needn't be nearer the real one than the gap without.", "The ground state's values with spin–orbit coupling are our DFT code's without it, plus the changes that VASP finds in r²SCAN, since our DFT code can't add it with our PAW files that hold 4f electrons in the core."], "caution": "Some of these results are doubtful; see the notes after them.", "values": {"electron_mass_mₑ": 0.48, "electron_masses_by_direction_mₑ": {"along b": 0.41, "along a": 0.41, "normal to the ab plane": 0.73}, "electron_density_of_states_mass_mₑ": 1.3, "effective_density_of_conduction_states_at_300_K_per_cm3": 3.9e+19, "conduction_bottom_at": "zone-boundary point k = (0, 1, 0)", "distance_to_the_next_conduction_band_eV": 0.23, "hole_mass_mₑ": 0.52, "hole_masses_by_direction_mₑ": {"along b": 0.38, "along a": 0.38, "normal to the ab plane": 2.1}, "hole_density_of_states_mass_mₑ": 0.99, "effective_density_of_valence_states_at_300_K_per_cm3": 2.5e+19, "valence_top_at": "Γ", "distance_to_the_next_valence_band_eV": 0.0}, "structure": {"cell": {"a": 7.792, "b": 13.497, "c": 8.511, "beta": 107.78}, "sites": [["K", "2a", 0, 0, 0], ["K", "4g", 0, 0.3314, 0], ["Sm", "4h", 0, 0.1664, 0.5], ["Ho", "2d", 0, 0.5, 0.5], ["Te", "4i", 0.244, 0, 0.7144], ["Te", "8j", 0.235, 0.3361, 0.7137]], "relaxed_in": "r²SCAN+rVV10", "starting_structure": "a calculated one from the Alexandria database"}, "ground_state": {"method": "r²SCAN+rVV10", "program": "our DFT code", "energy_above_hull_meV_per_atom": 1, "magnetic_order_without_4f_moments": "none"}, "notes_on_the_results": {"notes": ["Two bands meet at the valence top, to within 5 meV.", "HSE06 puts the conduction bottom at zone-boundary point k = (0.5, 0.5, −0.5), so the electrons' masses may differ from these.", "The remaining notes are on the crystal's structure and ground state.", "The ground state's band edges weren't searched for again with spin–orbit coupling, so its gap with that may be too wide."]}, "run_times": {"this_property": ["Our DFT code, r²SCAN+rVV10 single point with band energies, 6 runs (12 atoms, 3×3×3 k-mesh): from 20 s (bands at 46 k-points) to 42 s (bands at 320 k-points) on 16 vCPUs (Intel Xeon), summing to 2.9 min.", "BoltzTraP2, band interpolation and Boltzmann transport (12 atoms, 6 bands, 736 irreducible k-points): 26 s on 4 vCPUs (Intel Xeon).", "Together these used 48 vCPU-minutes."]}}